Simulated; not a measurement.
{"formula": "Ca5Rh2Sn", "space_group": "I4/mcm", "property": "electric field gradients and quadrupole couplings", "method": {"name": "r²SCAN", "program": "dft", "known_error": "In our tests on 74 crystals, 83 quadrupole couplings of various elements lay typically 10% from the measured ones, and within 25% four times in five, though small ones can be far off."}, "notes": ["The gradients are for atoms at rest. Vzz is the tensor's principal value of largest size. A coupling is the size of eQVzz/h, for the isotope's tabulated quadrupole moment Q (Stone, IAEA, INDC(NDS)-0833, 2021). A site's number counts its element's sites in the structure's order.", "Spin–orbit coupling is left out, which can move the gradients at and beside Sn. In our tests it moved some heavy elements' by next to nothing, and Bi's in Bi₂Se₃ by over half."], "caution": "Some of these results are doubtful; see the notes after them.", "structure": {"cell": {"a": 7.705, "c": 14.638}, "sites": [["Ca", "4c", 0, 0, 0], ["Ca", "16l", 0.1749, 0.6749, 0.1307], ["Rh", "8h", 0.3797, 0.8797, 0], ["Sn", "4a", 0, 0, 0.25]], "relaxed_in": "r²SCAN", "starting_structure": "a guess, made by putting other elements into another crystal's structure, and relaxing or resizing it with learned potentials"}, "values": {"sites": {"Ca1": {"Vzz_1e21_V_per_m2": 3.17, "asymmetry": 0.0, "Vzz_axis": "along c", "isotope": "43Ca", "quadrupole_coupling_size_MHz": 3.13, "highest_NQR_line_MHz": 0.67}, "Ca2": {"Vzz_1e21_V_per_m2": 1.58, "asymmetry": 0.52, "Vzz_axis": "at 14° to its shortest bond (to Rh)", "isotope": "43Ca", "quadrupole_coupling_size_MHz": 1.55, "highest_NQR_line_MHz": 0.324}, "Rh": {"Vzz_1e21_V_per_m2": 2.89, "asymmetry": 0.63}, "Sn": {"Vzz_1e21_V_per_m2": 0.26, "asymmetry": 0.0}}}, "ground_state": {"method": "r²SCAN", "program": "dft", "energy_above_hull_meV_per_atom": 0, "magnetic_order": "none"}, "notes_on_the_results": {"notes": ["At Rh and Sn, a coarser mesh of k-points may change the gradient by up to a quarter, or by 0.04 × 10²¹ V/m² where it is small."]}, "run_times": {"this_property": ["r²SCAN single point with electric field gradients (16 atoms, 432 k-points): 16 s on 16 vCPUs (AMD EPYC).", "r²SCAN single point with electric field gradients (16 atoms, 200 k-points): 27 s on 4 vCPUs (AMD EPYC).", "Together these used 6.1 vCPU-minutes."]}}